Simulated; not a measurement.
{"formula": "CsCe2CuTe4", "space_group": "Cmcm", "property": "Bader charges", "method": {"name": "r²SCAN+rVV10, with Bader's analysis of the density", "program": "our DFT code", "known_error": "In our tests on over 100 crystals, our DFT code's and VASP's mean charges of an element differed by 0.01 e in the median, and by about 0.3 e at most, in perchlorates, where our DFT code's match a calculation with all the electrons."}, "notes": ["Sites are numbered by element in the order of the structure's list, and are given only where an element's atoms differ by 0.05 e or more.", "A Bader charge is not an oxidation state: in a salt it's usually smaller, and in an alloy it also counts how the atoms share the space.", "Our own script averages the atoms' charges, and gives any maximum of the density on a bond between two like atoms of a non-metal or metalloid to those atoms.", "The values leave out spin–orbit coupling.", "The remaining notes are on the crystal's structure and ground state.", "r²SCAN leaves the 4f electron of trivalent Ce at the Fermi level, which can make an insulator a metal. A partly filled 4f shell has several states in r²SCAN, and a calculation can end in one that is up to 0.1 eV per atom above the lowest.", "Beside the open 4f shell of trivalent Ce, Eu or Yb, the gap in r²SCAN+rVV10 usually opens at the 4f levels, and was 4 to 8 times too narrow in our tests on five oxides.", "r²SCAN+rVV10 can choose the wrong magnetic order, or give one to a crystal that really has none."], "caution": "The crystal's structure or ground state is in some doubt; see the notes after the results.", "values": {"mean_charges_e": {"Cs": 0.76, "Ce": 1.69, "Cu": 0.2, "Te": -1.08}, "charges_of_unlike_sites_e": {"Te1": -1.24, "Te2": -0.95, "Te3": -1.07}, "mean_basin_volumes_Å3": {"Cs": 37.3, "Ce": 23.0, "Cu": 16.9, "Te": 45.6}}, "structure": {"cell": {"a": 4.531, "b": 15.911, "c": 15.671}, "sites": [["Cs", "4c", 0, 0.1045, 0.25], ["Ce", "8f", 0, 0.3648, 0.0603], ["Cu", "4c", 0, 0.8358, 0.25], ["Te", "4a", 0, 0, 0], ["Te", "4c", 0, 0.4226, 0.25], ["Te", "8f", 0, 0.2624, 0.6146]], "relaxed_in": "r²SCAN+rVV10", "starting_structure": "a calculated one, made by putting other elements into a structure from the Materials Project or the Crystallography Open Database and relaxing it with the learned potential PET-OMat"}, "ground_state": {"method": "r²SCAN+rVV10", "program": "our DFT code", "energy_above_hull_meV_per_atom": 7, "magnetic_order": "antiferromagnetic", "kind_of_order_is_decided_in_this_method": false}, "notes_on_the_results": {"notes": ["The remaining notes are on the crystal's structure and ground state.", "The magnetic order is undecided, since the states that were compared may fill their orbitals differently."]}, "run_times": {"this_property": ["Our DFT code, r²SCAN+rVV10 single point with Bader charges (16 atoms, 80 k-points, spin-polarised): 5.9 min on 16 vCPUs (AMD EPYC)."]}}